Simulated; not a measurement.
{"title": "A matched pair for the selective deposition of SiO₂: SiH₃(NiPr₂), with BuSH as the inhibitor, on W(110) and on Si₃N₄", "precursor": "SiH₃(NiPr₂) [(diisopropylamino)silane]", "inhibitor": "BuSH [butanethiol]", "co-reactant": "H₂O [water]", "series": ["Selective deposition: each precursor, after BuSH [butanethiol], on two surfaces. The first is bare W(110), and the second is amorphous Si₃N₄ with 4.3 NH₂ and 4.3 NH per nm²"], "method": "Plane-wave PAW DFT, on periodic slabs. Learned potentials quenched any glass and proposed the poses and paths, and r²SCAN+rVV10 refined the lowest, so it gives the structures, bond lengths and charges. The other functionals' energies are single points on those structures, with hybrids only where the slab has a gap. A lower pose or path may exist, and only a few sorts of first reaction were searched. On a layer those were up to three sorts at what is left of the surface, and one attack on the inhibitor.", "known_errors": "Such calculations failed our test of whether they predict a measured selectivity. A kinetic rule, which we fixed beforehand, turned their energies into a call of growth on one surface, on the other, or with no selectivity. It was right for 22 of 50 published cases (44%), where always saying “no selectivity” is right for 25. Of the 25 selective cases it got 6 and had 3 backwards, and it called 9 of the other 25 selective. Where all the functionals agreed it was right for 19 of 38. On 24 further cases it got 11, as does that same guess. This tests the slabs, the energies and that rule together, and says nothing of any one energy's accuracy. The simpler comparisons of rates that are given here weren't tested themselves, and neither they nor the methods' agreement should be read as a forecast of whether or where a film grows. Each surface is one small, ideal patch, which is taken to stay as it is. A rate is that of the most reactive site that was found, however scarce, so a face with few such sites can seem as reactive as one with many. Steps, grain boundaries, dirt, later reactions, the precursor's decomposition in the gas and the growth of nuclei are left out, so a ratio of first steps' rates isn't a film's selectivity. This method's transition states missed our check against measurements: r²SCAN+rVV10 put 18 of 19, mostly of small molecules on silicon and metals, lower against the gas than experiments do, and was off by 0.38 eV on average (76% of their mean size, or 3.7 decades in a rate at 250 °C), and rev-vdW-DF2 by 0.30 eV (59%). A second check judged r²SCAN+rVV10's mean errors by pass marks that we fixed beforehand. Its measurements are mostly of small molecules, and its desorptions mostly of weakly bound ones, near 200 K. The 55 free-energy barriers to desorption from metals were 22% off, mostly too high, which passes, but is no better than guessing one value for all (rev-vdW-DF2 was 30% off, mostly too low, and misses). Without Au and Ag r²SCAN+rVV10's error is 32%, which would miss. The 31 on bare oxides and graphite were 18% off, which passes (rev-vdW-DF2 was 29% off, and misses). The 20 prefactors of desorption were 1.5 decades off, mostly too high, which only just passes, but is no better than guessing one value for all. The 16 free-energy barriers to a first reaction on metals were 26% off, mostly too low, which misses (rev-vdW-DF2 was 26% off, mostly too low, and misses). The 14 free-energy barriers to a layer's decomposition on metals were 51% off, mostly too high, which misses, and is no better than guessing one value for all (rev-vdW-DF2 was 50% off, and misses). The worst was four times too high, in a perfect layer that left its fragments no free site, and 3 more layers gave no value. The 10 chances that a precursor reacts at a collision were 4.2 decades off, too high in 8, which misses, and is no better than guessing one value for all (rev-vdW-DF2 was 4.0 decades off, too high in 8, and misses). About half of those references are our estimates from the dose that saturates a face, whereas the calculation is for its best site. The 12 chances that H₂ or CH₄ reacts at a collision with a metal were 1.6 decades off, too high in 12, which passes (rev-vdW-DF2 was 1.0 decades off, too high in 10, and passes). The 43 full layers' densities were 27% off, which misses. On metals the outcome was right for 42 of 43 molecules that react on heating, and 18 of 27 that leave whole, which misses. Another 5 of its slowest cases hadn't ended. No rate was checked for a precursor of Mo, Ru or Hf, on a native oxide, or for any precursor on a layer. The Si₃N₄ slab isn't in its lowest form. The values here count from the slab as it was prepared, unless they say otherwise.", "definitions": "Energies are electronic ones, in eV, with no zero-point term. A binding energy, a top and a reaction energy count from the surface and the molecule apart, and are negative where they lie lower. A reaction's top is its highest saddle, or what stands in for one, and its products may lie higher still. Its barrier is that top above the whole molecule's bound state, as it's given. No barrier was searched between that state and the gas or a path's start, so the desorption barrier is taken as the binding's size. A reaction's values are those of the site where its path was followed, and its product may lie lower at another. A table of the fastest reaction's rates takes each method's own fastest at each temperature. But on a layer each reaction's way in from the gas was followed too, and gives the top where it's the harder step. A layer's loss counts from the intact layer, with any co-reactant apart. It's that of one of the better-held molecules, so a weaker one may go sooner, and the last ones later. A method that has no value for it is given r²SCAN+rVV10's in the fates. Those and the uptakes are a freshly dosed layer's, before any co-reactant. A star marks what is bound to the surface, and ·H a molecule or ligand that has taken up a hydrogen.", "rates": {"about": "Rates are by transition-state theory, from each named method's energies on r²SCAN+rVV10's structures, with a value for each temperature. The spread is the range of the methods' logarithms. rev-vdW-DF2 and optB88-vdW are close kin, so their agreement shows little. Gases are ideal, with their translation, rigid rotation, symmetry number and spin. Calculated vibrations are r²SCAN+rVV10's harmonic ones, of the whole molecule and of the surface's light atoms that it engages. A small imaginary one counts as real, and any under 50 cm⁻¹ is raised to that. Vibrations from the clean face are r²SCAN+rVV10's harmonic ones for the same sort of state without the inhibitor, so they leave out any entropy that crowding takes. Estimated vibrations come from a rule of ours, which turns a gas's rigid motions into soft vibrations and is fitted to calculated ones, so their prefactors are only typical ones. On 919 calculated states, most of them outside that fit, it misses the free energy's thermal part by 12% on average (about 13-fold in a rate at 280 °C), and by far more with bulky ligands, so it's shifted to match a like calculated state where there is one. Every site is taken to cover 0.2 nm², to match the calculated one, to ignore its neighbours and to trap each molecule that strikes it while it's empty. Desorption follows from that by detailed balance. “At once” marks a constant over kT/h, about 10¹³ s⁻¹, where this theory fails and no spread is given. A reaction's rate is how fast an unreacted site is converted for good, if that were its only reaction. A product can fall back until its by-product leaves, or until a further step uses it up, which is assumed to take a second. Only the time that a site spends unreacted is counted, so a rate can exceed that step's. A reaction with no barrier, whose product lies below the bound molecule, is taken straight from the gas, with no wait as that molecule, so its rate is an upper limit. A layer's group that leaves as a molecule counts as lost only once it's in the gas. An H atom that splits off an arriving molecule on a metal is assumed not to return. The rate includes the wait for a molecule, so it can't exceed the collisions, and methods that all reach that limit may still differ on the barrier. Tunnelling, other conformers and a weakly bound molecule's free gliding are left out, so the spread isn't the whole error. These are single steps on an ideal face, and not rates of growth.", "celsius": [150, 250, 350], "pressures_Pa": {"precursor": 10, "inhibitor": 100, "co-reactant": 100}}, "surfaces": {"W(110)": {"is": "bare W(110)", "work_function_eV": {"r²SCAN+rVV10": 4.99}}, "Si₃N₄": {"is": "amorphous Si₃N₄ with 4.3 NH₂ and 4.3 NH per nm²", "note": "This is one patch of 1.2 nm² of one glass, whose sites differ from each other and from other patches'. Its top has tetrahedra that share an edge, which may be unusually reactive.", "slab's_band_edges_from_the_vacuum_eV": {"r²SCAN+rVV10": {"highest_filled": -4.53, "lowest_empty": -0.76}, "HSE06-D3(BJ)": {"highest_filled": -5.15, "lowest_empty": -0.75}}}}, "precursor_on_the_clean_surfaces": {"W(110)": {"cell": "1.13 nm², 64 atoms before the gas, 3×3 k-points and 510 eV", "whole_molecule": {"held_by": "3 bonds between its Si and the face's W and 3 bonds between its H and the face's W", "shortest_distances_Å": {"its Si to the face's W": 2.49, "its H to the face's W": 1.8}, "its_most_stretched_bond": "Si–H, by 18%", "bader_charge_of_the_bound_molecule_e": -0.64, "binding_energy_eV": {"r²SCAN+rVV10": -3.71, "rev-vdW-DF2": -3.17, "optB88-vdW": -3.0, "spread": "0.71 eV (19%)"}, "vibrations": "calculated", "desorption": {"log10_prefactor_per_second_at_250_C": 19.0, "log10_rate_constant_per_second": {"r²SCAN+rVV10": [-24.8, -16.4, -10.8], "rev-vdW-DF2": [-18.4, -11.2, -6.4], "optB88-vdW": [-16.5, -9.7, -5.1], "spread": [8.3, 6.7, 5.7]}}}, "fastest_reaction_by_r²SCAN+rVV10_at_250_C": {"equation": "SiH₃(NiPr₂) → SiH₂(NiPr₂)* + H*", "doubts": ["Some of these results are doubtful; see the notes after them."], "sort": "scission of its Si–H bond", "bader_charge_of_the_gas's_atoms_at_its_end_e": -0.89, "vibrations": "calculated", "notes_on_the_results": {"doubts": ["No barrier was found on the path to its product, so its rate is an upper limit."]}}, "other_reactions": [{"equation": "SiH₃(NiPr₂) → SiH₃* + NiPr₂*", "doubts": ["Some of these results are doubtful; see the notes after them."], "notes_on_the_results": {"doubts": ["At 250 °C its product mostly falls back.", "Its reaction energy is that of a lower form of the product, to which no way was calculated."]}}]}, "Si₃N₄": {"cell": "1.16 nm², 105 atoms before the gas, 1×1 k-points and 510 eV", "whole_molecule": {"held_by": "no bond or hydrogen bond, going by distances", "shortest_distances_Å": {"its Si to the face's H": 2.71}, "bader_charge_of_the_bound_molecule_e": -0.01, "binding_energy_eV": {"r²SCAN+rVV10": -0.68, "rev-vdW-DF2": -0.59, "optB88-vdW": -0.82, "HSE06-D3(BJ)": -0.81, "ωB97M-V": -0.78, "spread": "0.23 eV (34%)"}, "vibrations": "calculated", "desorption": {"log10_prefactor_per_second_at_250_C": 17.8, "log10_rate_constant_per_second": {"r²SCAN+rVV10": [11.0, 12.3, "at once"], "rev-vdW-DF2": [12.0, "at once", "at once"], "optB88-vdW": [9.4, 11.0, 12.1], "HSE06-D3(BJ)": [9.4, 11.0, 12.1], "ωB97M-V": [9.8, 11.3, 12.3], "spread": [2.6, null, null]}}}, "fastest_reaction_by_r²SCAN+rVV10_at_250_C": {"equation": "N–H* + SiH₃(NiPr₂) → N–SiH₃* + HNiPr₂", "doubts": ["Some of these results are doubtful; see the notes after them."], "sort": "exchange of its NiPr₂ with the face's N–H", "lengths_at_its_top_Å": {"N–H, parting": 1.18, "H–N, forming": 1.44, "Si–N, forming": 1.86}, "reaction_energy_with_the_by_product_in_the_gas_eV": {"r²SCAN+rVV10": -0.5, "rev-vdW-DF2": -0.48, "optB88-vdW": -0.51, "HSE06-D3(BJ)": -0.6, "ωB97M-V": -0.51, "spread": "0.12 eV (24%)"}, "desorption_barrier_of_the_by_product_eV": {"r²SCAN+rVV10": 0.41, "rev-vdW-DF2": 0.34, "optB88-vdW": 0.54, "HSE06-D3(BJ)": 0.47, "ωB97M-V": 0.48, "spread": "0.20 eV (49%)"}, "vibrations": "calculated", "log10_prefactor_per_second_at_250_C": 11.4, "notes_on_the_results": {"doubts": ["Another proposed path, which might be lower, came to nothing in DFT."]}}, "other_reactions": [{"equation": "N–H* + SiH₃(NiPr₂) → N–SiH₂(NiPr₂)* + H₂", "doubts": ["Some of these results are doubtful; see the notes after them."], "r²SCAN+rVV10": {"reaction_energy_with_the_by_product_in_the_gas_eV": -0.91, "the_same_with_the_product_settled_to_a_lower_form_which_the_rates_do_not_use_eV": -1.09}, "notes_on_the_results": {"doubts": ["Another proposed path, which might be lower, came to nothing in DFT."]}}]}}, "inhibitor_on_the_clean_surfaces": {"W(110)": {"cell": "1.13 nm², 64 atoms before the gas, 3×3 k-points and 510 eV", "whole_molecule": {"held_by": "2 bonds between its S and the face's W", "shortest_distances_Å": {"its S to the face's W": 2.42}, "bader_charge_of_the_bound_molecule_e": -0.22, "binding_energy_eV": {"r²SCAN+rVV10": -2.16, "rev-vdW-DF2": -1.87, "optB88-vdW": -1.83, "spread": "0.33 eV (15%)"}, "vibrations": "calculated", "desorption": {"log10_prefactor_per_second_at_250_C": 18.3, "log10_rate_constant_per_second": {"r²SCAN+rVV10": [-6.5, -1.8, 1.4], "rev-vdW-DF2": [-3.0, 1.1, 3.8], "optB88-vdW": [-2.5, 1.5, 4.2], "spread": [4.0, 3.3, 2.8]}}}, "fastest_reaction_by_r²SCAN+rVV10_at_250_C": {"equation": "BuSH → SBu* + H*, by S–H scission", "doubts": ["Some of these results are doubtful; see the notes after them."], "sort": "scission of its S–H bond", "bader_charge_of_the_gas's_atoms_at_its_end_e": -1.09, "vibrations": "calculated", "notes_on_the_results": {"doubts": ["No barrier was found on the path to its product, so its rate is an upper limit."]}}, "other_reactions": [{"equation": "BuSH → C₄H₉* + S* + H*, in which further bonds part too", "doubts": ["Some of these results are doubtful; see the notes after them."], "notes_on_the_results": {"doubts": ["Bonds other than its own changed too, and the energies include that.", "A path with a saddle 0.62 eV lower was passed over, for its poorer product or its other stages.", "Its reaction energy is that of a lower form of the product, to which no way was calculated."]}}]}, "Si₃N₄": {"cell": "1.16 nm², 105 atoms before the gas, 1×1 k-points and 510 eV", "whole_molecule": {"held_by": "1 hydrogen bond between its H and the face's N and 1 hydrogen bond between its S and the face's H", "shortest_distances_Å": {"its H to the face's N": 2.03, "its S to the face's H": 2.5}, "bader_charge_of_the_bound_molecule_e": -0.04, "binding_energy_eV": {"r²SCAN+rVV10": -0.77, "rev-vdW-DF2": -0.71, "optB88-vdW": -0.87, "HSE06-D3(BJ)": -0.88, "ωB97M-V": -0.77, "spread": "0.17 eV (22%)"}, "vibrations": "calculated", "desorption": {"log10_prefactor_per_second_at_250_C": 17.4, "log10_rate_constant_per_second": {"r²SCAN+rVV10": [9.4, 10.9, 11.9], "rev-vdW-DF2": [10.1, 11.5, 12.4], "optB88-vdW": [8.2, 9.9, 11.1], "HSE06-D3(BJ)": [8.0, 9.8, 11.0], "ωB97M-V": [9.4, 10.9, 11.9], "spread": [2.1, 1.7, 1.4]}}}, "fastest_reaction_by_r²SCAN+rVV10_at_250_C": {"equation": "NH₂* + BuSH → SBu* + NH₃", "sort": "condensation of its S–H with the face's N–H group", "lengths_at_its_top_Å": {"S–H, parting": 2.42, "H–N, forming": 1.02, "Si–S, forming": 2.84}, "reaction_energy_with_the_by_product_in_the_gas_eV": {"r²SCAN+rVV10": -0.19, "rev-vdW-DF2": -0.22, "optB88-vdW": -0.29, "HSE06-D3(BJ)": -0.34, "ωB97M-V": -0.2, "spread": "0.15 eV (79%)"}, "the_same_with_the_product_settled_to_a_lower_form_which_the_rates_do_not_use_eV": {"r²SCAN+rVV10": -0.32, "rev-vdW-DF2": -0.33, "optB88-vdW": -0.42, "HSE06-D3(BJ)": -0.46, "ωB97M-V": -0.36, "spread": "0.14 eV (44%)"}, "desorption_barrier_of_the_by_product_eV": {"r²SCAN+rVV10": 0.54, "rev-vdW-DF2": 0.51, "optB88-vdW": 0.57, "HSE06-D3(BJ)": 0.56, "ωB97M-V": 0.55, "spread": "0.06 eV (11%)"}, "vibrations": "calculated", "log10_prefactor_per_second_at_250_C": 11.6}, "other_reactions": [{"equation": "BuSH → SBu* + H*, by S–H scission, opening one of the face's Si–N bonds", "notes_on_the_results": {"doubts": ["At 250 °C its product mostly falls back."]}}]}}, "inhibitor_layers": {"W(110)": {"form": "a layer of C₄H₉S from BuSH, held by S–W bonds (BuSH → C₄H₉S* + ½ H₂)", "molecules_in_the_cell": 9, "molecules_per_nm2": 6.1, "height_Å": 8.1, "bonds_to_the_face": {"S–W": {"for_each_molecule": 2.9, "mean_Å": 2.48}}, "share_of_the_face_hidden_from_above": 0.99, "widest_opening_from_above_Å": 0.4, "widest_opening_with_one_missing_Å": 3.0, "energy_of_adding_the_first_eV": {"r²SCAN+rVV10": -2.84, "rev-vdW-DF2": -2.58, "optB88-vdW": -2.56, "spread": "0.28 eV (10%)"}, "loss_by_heat": {"equation": "C₄H₉S* → C₄H₉* + S*", "doubts": ["Some of these results are doubtful; see the notes after them."], "vibrations": "calculated and estimated", "notes_on_the_results": {"doubts": ["By r²SCAN+rVV10 at 250 °C its product mostly falls back, so its rate of crossing is an upper limit on its decomposing by this path.", "In C₄H₉S* → C₄H₉* + S* nothing was followed to the gas. Its products were reached by no joined path, and may still lie far above their lowest places. So the molecule may decompose nearly as fast as it crosses that top.", "Its reaction energy is that of a lower form of the product, to which no way was calculated.", "The layer is crowded, in that its weakest molecule gains 0.6 eV less than a lone one in r²SCAN+rVV10. Any one molecule's loss can relieve that, so a fast loss may only thin the layer."]}}, "loss_by_H₂O": {"equation": "C₄H₉S* + H₂O → BuSH + OH*", "doubts": ["Some of these results are doubtful; see the notes after them."], "note": "In r²SCAN+rVV10 its top is crossed far faster than this, and the rate is set by the escape of what leaves.", "vibrations": "calculated", "notes_on_the_results": {"doubts": ["This is of H₂O's binding. The face has rearranged under the bound molecule, in that 1 of its W–S bonds parted. The binding includes that, and no barrier to it was searched for.", "The layer is crowded, in that its weakest molecule gains 0.6 eV less than a lone one in r²SCAN+rVV10. Any one molecule's loss can relieve that, so a fast loss may only thin the layer."]}}}, "Si₃N₄": {"height_Å": 4.0, "bonds_to_the_face": {"S–Si": {"for_each_molecule": 1.0, "mean_Å": 2.16}}, "share_of_the_face_hidden_from_above": 0.75, "widest_opening_with_one_missing_Å": 5.9, "face's_protons_left_in_the_cell": {"N–H": 9}, "energy_of_adding_the_first_eV": {"r²SCAN+rVV10": -0.42, "rev-vdW-DF2": -0.42, "optB88-vdW": -0.54, "HSE06-D3(BJ)": -0.61, "ωB97M-V": -0.45, "spread": "0.19 eV (45%)"}, "notes_on_the_results": {"doubts": ["By r²SCAN+rVV10 this form wouldn't be taken up in 100 s at 100 Pa and then stay for a second, between 100 and 300 °C, so the layer may not form."]}}}, "precursor_on_a_full_layer": {"W(110)": {"note": "These take the layer as given, though r²SCAN+rVV10 doesn't show it to stay at 150 or 250 or 350 °C.", "cell": "1.48 nm², with 210 atoms in the slab and its layer, 2×2 k-points and a cutoff of 510 eV", "whole_molecule": {"held_by": "no bond or hydrogen bond, going by distances", "shortest_distances_Å": {"its Si to an inhibitor's H": 2.95}, "height_of_its_Si_above_the_undisturbed_layer's_highest_heavy_atom_Å": 3.2, "bader_charge_of_the_bound_molecule_e": 0.01, "binding_energy_eV": {"r²SCAN+rVV10": -0.37, "rev-vdW-DF2": -0.35, "optB88-vdW": -0.53, "spread": "0.18 eV (49%)"}, "vibrations": "estimated", "desorption": {"log10_rate_constant_per_second": {"r²SCAN+rVV10": ["at once", "at once", "at once"], "rev-vdW-DF2": ["at once", "at once", "at once"], "optB88-vdW": [12.7, "at once", "at once"]}}}}, "Si₃N₄": "It wasn't calculated, since this layer isn't shown to stay at any of these temperatures, by any of the methods."}, "precursor_on_a_layer_with_one_molecule_missing": {"W(110)": {"note": "These take the layer as given, though r²SCAN+rVV10 doesn't show it to stay at 150 or 250 or 350 °C.", "cell": "1.48 nm², with 196 atoms in the slab and its layer, 2×2 k-points and a cutoff of 510 eV", "whole_molecule": {"held_by": "no bond or hydrogen bond, going by distances", "shortest_distances_Å": {"its Si to an inhibitor's H": 2.67}, "height_of_its_Si_above_the_undisturbed_layer's_highest_heavy_atom_Å": 1.0, "bader_charge_of_the_bound_molecule_e": 0.01, "binding_energy_eV": {"r²SCAN+rVV10": -0.49, "rev-vdW-DF2": -0.46, "optB88-vdW": -0.69, "spread": "0.23 eV (47%)"}, "vibrations": "estimated", "desorption": {"log10_rate_constant_per_second": {"r²SCAN+rVV10": ["at once", "at once", "at once"], "rev-vdW-DF2": ["at once", "at once", "at once"], "optB88-vdW": [10.8, 12.1, 13.0]}}}, "notes_on_the_results": {"doubts": ["The search met a form of the layer that lies 0.20 eV below the one that it was given, and its energies count from that."]}}, "Si₃N₄": "It wasn't calculated, since this layer isn't shown to stay at any of these temperatures, by any of the methods."}, "comparison": {"about": "These are calculated steps on ideal slabs, and no forecast of whether or where a film grows, even where the methods agree. A rule that we built on such steps called 22 of 50 published cases of selective deposition rightly (44%), where always saying “no selectivity” gets 25. What follows comes from the same states as the rates above. The precursor's uptake is how often an empty site gains it for at least a second. Where the bound molecule stays that long, every collision is assumed to count, less any that a calculated saddle before that state turns back. Otherwise it's the collisions times the chance of its likeliest reaction that leaves its central atom there. It has a range where a product can fall back or carry that atom off, or where the whole molecule, if it ignored its neighbours, would fill most sites but leaves within a second, as the further step that uses that state up takes a second or no time. Where r²SCAN+rVV10 has a by-product leave within that second, its calculated exit is the further step, and gives no range. By our own criterion the inhibitor stays where a lone molecule takes the layer's form within 100 s at 100 Pa, and then can't return to the gas within a second. A form that loses an H to a metal, or an acidic one to a bare metallic nitride's N or a metal's adsorbed O (whose hop to the metal is assumed), stays instead unless it's over 0.2 eV uphill in free energy, with that H adsorbed or gone as H₂ at 0.1 Pa, and always where we lack the H's energy. The layer is then taken to be complete, unless heat removes one of its molecules, or takes one over the top of a scission on a metal (other than a β hydrogen's), within a second, which may only thin it, and the precursor then has no rate. Nor has it where a form that wouldn't last crosses such a top, or loses one of two fragments other than H, sooner than it returns to the gas. Otherwise, where no form stays the surface is taken to be clean, though a few molecules may still break there, and where only another form does, whose layer wasn't calculated, the precursor has no rate. A layer is full by our own cut-off on what a further molecule gains, and a missing molecule's site is as it was before the inhibitor came. Further bonds, cross-links and reactions of a molecule's leftover ligands are left out, and only a few sorts of loss were searched. A form that has given off a by-product is assumed not to return, though on a hydroxylated oxide it might, by taking a neighbouring OH's proton.", "the_inhibitor's_fate": {"W(110)": {"r²SCAN+rVV10": ["thins or decomposes", "thins or decomposes", "thins or decomposes"], "rev-vdW-DF2": ["thins or decomposes", "thins or decomposes", "thins or decomposes"], "optB88-vdW": ["thins or decomposes", "thins or decomposes", "thins or decomposes"]}, "Si₃N₄": {"r²SCAN+rVV10": ["reacts too slowly to stay", "reacts too slowly to stay", "reacts too slowly to stay"], "rev-vdW-DF2": ["reacts too slowly to stay", "reacts too slowly to stay", "reacts too slowly to stay"], "optB88-vdW": ["reacts too slowly to stay", "reacts too slowly to stay", "reacts too slowly to stay"], "HSE06-D3(BJ)": ["reacts too slowly to stay", "reacts too slowly to stay", "reacts too slowly to stay"], "ωB97M-V": ["reacts too slowly to stay", "reacts too slowly to stay", "reacts too slowly to stay"]}}, "log10_of_the_precursor's_uptake_on_W(110)_over_that_on_Si₃N₄": {"without the inhibitor": {"r²SCAN+rVV10": [12.6, 11.4, 10.6], "rev-vdW-DF2": [13.3, 12.0, 11.1], "optB88-vdW": [11.4, 10.4, 9.8], "spread": [1.9, 1.6, 1.3]}}, "at_250_C": {"without the inhibitor": "By r²SCAN+rVV10, on W(110) the precursor binds by 3.7 eV and stays, and is assumed to be taken up at every collision, which is an upper limit, as any barrier on its way in is left out. On Si₃N₄ the precursor is taken up by reacting (N–H* + SiH₃(NiPr₂) → N–SiH₃* + HNiPr₂), at about 10^-7 s⁻¹. On Si₃N₄ that reaction may have an easier way than the one that is given, so the rate may be too low. Its calculated uptake is at least tenfold faster on W(110) by all 3 methods."}}, "run_times": {"about": "Measured hours of all the calculations that this pair draws on, most of which other records share. A card is a GPU.", "programs": ["dft", "dft", "PET-MAD-S 1.6.0", "simple-dftd3 1.7"], "r²SCAN+rVV10": {"core_hours": 1584.43}, "rev-vdW-DF2": {"core_hours": 258.04}, "optB88-vdW": {"core_hours": 249.19}, "HSE06-D3(BJ)": {"core_hours": 12.44, "card_hours": 0.07}, "ωB97M-V": {"core_hours": 50.17, "card_hours": 0.12}, "searches, and other runs": {"core_hours": 685.65, "card_hours": 0.24}}}